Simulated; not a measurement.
{"formula": "Ti3Ru2Ag", "space_group": "P4/mmm", "property": "electric field gradients and quadrupole couplings", "method": {"name": "r²SCAN", "program": "dft", "known_error": "In our tests on 74 crystals, 83 quadrupole couplings of various elements lay typically 10% from the measured ones, and within 25% four times in five, though small ones can be far off."}, "notes": ["The gradients are for atoms at rest. Vzz is the tensor's principal value of largest size. A coupling is the size of eQVzz/h, for the isotope's tabulated quadrupole moment Q (Stone, IAEA, INDC(NDS)-0833, 2021). A site's number counts its element's sites in the structure's order."], "caution": "Some of these results are doubtful; see the notes after them.", "values": {"sites": {"Ti1": {"Vzz_1e21_V_per_m2": -0.38, "asymmetry": 0.0, "Vzz_axis": "along c", "isotope": "49Ti", "quadrupole_coupling_size_MHz": 2.27, "highest_NQR_line_MHz": 0.486}, "Ti2": {"Vzz_1e21_V_per_m2": 0.67, "asymmetry": 0.0, "Vzz_axis": "along c", "isotope": "49Ti", "quadrupole_coupling_size_MHz": 4.0, "highest_NQR_line_MHz": 0.857}, "Ru": {"Vzz_1e21_V_per_m2": 0.74, "asymmetry": 0.0, "isotope": "101Ru", "quadrupole_coupling_size_MHz": 8.28, "highest_NQR_line_MHz": 2.48}, "Ag": {"Vzz_1e21_V_per_m2": 0.61, "asymmetry": 0.0}}}, "structure": {"cell": {"a": 3.055, "c": 9.892}, "sites": [["Ti", "1a", 0, 0, 0], ["Ti", "2g", 0, 0, 0.3089], ["Ru", "2h", 0.5, 0.5, 0.1579], ["Ag", "1d", 0.5, 0.5, 0.5]], "relaxed_in": "r²SCAN", "starting_structure": "a calculated one from the Alexandria database"}, "ground_state": {"method": "r²SCAN", "program": "dft", "energy_above_hull_meV_per_atom": 93, "magnetic_order": "none"}, "notes_on_the_results": {"notes": ["At Ti1, a coarser mesh of k-points changes the gradient by 11%.", "At Ru and Ag, a coarser mesh of k-points may change the gradient by up to a quarter, or by 0.04 × 10²¹ V/m² where it is small."]}, "run_times": {"this_property": ["r²SCAN single point with electric field gradients (6 atoms, 4,332 k-points): 22 s on 16 vCPUs (Intel Xeon).", "r²SCAN single point with electric field gradients (6 atoms, 2,048 k-points): 28 s on 4 vCPUs (Intel Xeon).", "Together these used 7.7 vCPU-minutes."]}}